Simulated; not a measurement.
{"formula": "K4ScNp3O12", "space_group": "C2/m", "property": "magnetic ordering temperature, exchange couplings and magnons", "method": {"name": "r²SCAN+U (U = 1 eV on Np) fit to collinear orders' energies, with a classical Monte Carlo", "program": "The DFT code and UppASD 6.0.2", "known_error": "Our tests had too few crystals with such spins to give its error."}, "notes": ["These values belong to the calculated collinear order, which may well not be the real one, and another order would have others.", "The couplings are from the energies of collinear orders, with the relaxed crystal held. 23 runs were made, in cells of up to 40 atoms. The k-meshes have 16 to 48 points.", "The Curie–Weiss temperature is much rougher than an ordering temperature, and can have the wrong sign where couplings compete.", "With a U the couplings and magnons may still be too strong. Classical spins order too low, which can hide that in the temperature.", "An element's sites are numbered as they come in the structure.", "The remaining notes are on the crystal's structure and ground state.", "The ground state's moments on neptunium are the spins alone, without the orbital moments that spin–orbit coupling brings. The real moments on neptunium, and their order, may be quite different, or they may vanish.", "With spin–orbit coupling a gap in r²SCAN+U is usually too narrow, so it needn't be nearer the real one than the gap without.", "r²SCAN+U can choose the wrong magnetic order, or give one to a crystal that really has none.", "With a U, an order of the f orbitals can distort a crystal far more than it really does."], "caution": "The crystal's structure or ground state is in some doubt; see the notes after the results.", "structure": {"cell": {"a": 11.88, "b": 8.432, "c": 8.41, "beta": 134.84}, "sites": [["K", "4e", 0.25, 0.25, 0], ["K", "4f", 0.25, 0.25, 0.5], ["Sc", "2a", 0, 0, 0], ["Np", "2b", 0, 0.5, 0], ["Np", "2c", 0, 0, 0.5], ["Np", "2d", 0, 0.5, 0.5], ["O", "4g", 0, 0.2575, 0], ["O", "4h", 0, 0.2608, 0.5], ["O", "4i", 0.0009, 0, 0.2616], ["O", "4i", 0.2569, 0, 0.2549], ["O", "4i", 0.2583, 0, 0.7637], ["O", "4i", 0.496, 0, 0.7472]], "relaxed_in": "r²SCAN+U (U = 1 eV on Np)", "starting_structure": "a calculated one from the Alexandria database"}, "values": {"curie_temperature_K": null}, "ground_state": {"method": "r²SCAN+U", "program": "dft", "energy_above_hull_meV_per_atom": 20, "magnetic_order": "ferrimagnetic", "kind_of_order_is_decided_in_this_method": false}, "notes_on_the_results": {"notes": ["Because of the f moments of Np, none of the figures below is given as a value.", "They are fitted to E = −Σ J e·e over pairs of unit vectors, so a positive J favours parallel spins. There are 16 couplings, out to 8.4 Å, which take in those of longer bonds. Of the couplings, 6 are too small to tell from none, and taken as none. The fit has no separate term for 3 bonds within that reach, the shortest at 8.42 Å, so their couplings are either missing or taken in by others. The fit misses the energies by 0.01 meV per spin, where those energies span 7.3 meV per spin. The spins are Np3 1.0, Np2 2.0 and Np1 1.0 μB, by the orders' net moments. Spin–orbit coupling is left out, and the functional describes the f moments of Np badly, so what follows may be far from the truth.", "The chief couplings in meV, each with the first atom's number of such neighbours and how their spins lie: Np3–Np1 −4.35 (2 at 4.20 Å, opposed), −0.06 (4 at 5.96 Å, opposed); Np2–Np1 −0.21 (2 at 4.21 Å, opposed), +0.11 (4 at 5.95 Å, opposed); Np3–Np2 +0.72 (2 at 4.22 Å, parallel), +0.09 (2 at 5.94 Å, parallel), +0.20 (2 at 5.96 Å, parallel); Np3–Np3 −0.29 (2 at 8.41 Å, parallel); Np2–Np2 −0.33 (2 at 8.41 Å, parallel); Np1–Np1 −0.04 (2 at 8.41 Å, parallel).", "All of one atom's couplings add up to: Np3 +10.4, Np2 +1.31, Np1 +8.81 meV. In such a sum each counts as positive where it favours this order. In the model, parallel spins lie 5.9 meV per spin above this order, with the structure held.", "In the model this order is stable against every small turn, so no spiral, canting or other order lies lower.", "In a classical Monte Carlo (UppASD) it orders at 12 K, against 34 K in mean field. The Curie–Weiss temperature is −8.3 K for these classical spins. In a ferrimagnet the Curie–Weiss temperature describes only the susceptibility far above the transition, and says little about the transition itself.", "Magnons, by UppASD's linear spin-wave theory without anisotropy: their band is 20 meV wide, and the stiffness D of ħω = Dq² is 37 meV Å², the geometric mean of three principal values that run from 21 to 110. That is an exchange stiffness A of 0.10 pJ/m.", "With the same couplings, quantum spins that all had one S would have mean-field and Curie–Weiss temperatures (S + 1)/S times as large as these classical ones. But the model's moments differ in size, and if the real spins do too, no such factor holds.", "The remaining notes are on the crystal's structure and ground state.", "The crystal's structure is within 0.1 Å of space group I4/mmm.", "The crystal's relaxation began in space group Im-3m with 20 atoms in the primitive cell, and didn't keep that symmetry.", "The magnetic order is undecided, since the lowest states are too close to rank with confidence."]}, "run_times": {"this_property": ["r²SCAN+U single point, 23 runs (spin-polarised): from 42 s (20 atoms, 48 k-points) to 3.5 min (40 atoms, 18 k-points) on 16 vCPUs, summing to 38 min.", "UppASD, classical Heisenberg Monte Carlo temperature scan with the model's ground state and spin waves (3 spins and 21 couplings per cell, supercells of some thousands of spins): 24 s on 16 vCPUs (AMD EPYC).", "Together these used 10 vCPU-hours."]}}